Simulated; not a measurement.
{"formula": "NbOF3", "space_group": "P2_12_12_1", "property": "piezoelectric response", "method": {"name": "r²SCAN, from the Berry phases and stresses of strained cells, the Born charges and the vibrations at Γ, at 0 K", "program": "dft", "known_error": "In our tests of r²SCAN on three crystals like wurtzite, d₃₃ was 2 to 20% from the measured one, and a soft crystal's coefficients, or those whose electrons' and atoms' parts largely cancel, can be much further off."}, "notes": ["The coefficients are the independent ones of one domain, in Voigt's notation, with x along a and y in the plane of a and b. e is for a held strain, and d for a free crystal. Both change sign in the inverted crystal.", "The remaining notes are on the crystal's structure and ground state.", "In a wide-gap oxide of Ti, V, Nb, Ta, Mo or W, the gap in r²SCAN is typically 0 to 15% below the measured edge of absorption, by our tests."], "structure": {"cell": {"a": 4.983, "b": 5.74, "c": 9.299}, "sites": [["Nb", "4a", 0.1484, 0.0887, 0.1433], ["O", "4a", 0.0149, 0.38, 0.2425], ["F", "4a", 0.027, 0.8749, 0.7385], ["F", "4a", 0.1473, 0.6592, 0.4954], ["F", "4a", 0.2119, 0.1161, 0.5071]], "relaxed_in": "r²SCAN", "starting_structure": "a calculated one from the Materials Project"}, "values": {"largest_longitudinal_e_C_per_m2": 0.51, "largest_longitudinal_d_pC_per_N": 7.7, "largest_shear_d_pC_per_N": 15.2, "size_of_hydrostatic_d_pC_per_N": 0.0, "largest_longitudinal_g_mV_m_per_N": 77.4, "largest_thickness_coupling_k2_percent": 3.5, "largest_shear_thickness_coupling_k2_percent": 7.1, "largest_clamped_film_e31f_C_per_m2": 0.51, "largest_harvesting_figure_GPa": 3.7, "e_C_per_m2": {"e14": 0.51, "e25": 0.4, "e36": 0.41}, "d_pC_per_N": {"d14": 13.8, "d25": 11.1, "d36": 15.2}, "elastic_constants_GPa": {"C11": 50.4, "C12": 21.8, "C13": 11.5, "C22": 76.7, "C23": 27.7, "C33": 73.9, "C44": 36.9, "C55": 35.6, "C66": 26.9}}, "ground_state": {"method": "r²SCAN", "program": "dft", "energy_above_hull_meV_per_atom": 0, "magnetic_order": "none"}, "notes_on_the_results": {"notes": ["The longitudinal e is largest in size along (x, y, z) = (0.58, 0.58, 0.58), at +0.51 C/m². Of that, −0.18 comes from the electrons with the atoms held, and +0.69 from the atoms' shifts.", "A plate's most nearly longitudinal thickness vibration has a coupling k² of up to 3.5%, with the plate's normal along (x, y, z) = (0.68, 0.53, 0.50). Along it, the static permittivity with the cell held is 10.2, and the stiffness against stretching is 75 GPa. A shear thickness vibration's k² is up to 7.1%, with the normal along (x, y, z) = (0.77, 0.00, 0.64). Its motion is along (x, y, z) = (0.00, 1.00, 0.00), with an e of 0.45 C/m² in size and a stiffness at zero field of 31.0 GPa. The static permittivity along that normal is 9.7.", "In a film that its substrate holds in the plane, the transverse coefficient e₃₁,f, which is the charge on its faces for a stretch in the plane, is up to 0.51 C/m² in size, with the film's normal along a. With that normal, e₃₁,f is −0.51 C/m² for a stretch along (x, y, z) = (0.00, 0.71, −0.71), against +0.51 for one across that. Of the −0.51, +0.12 comes from the electrons with the atoms held, and −0.63 from the atoms' shifts, to which the vibration at 636 cm⁻¹ (84% F and 13% Nb, by kinetic energy) gives −0.40. The harvesting figure e₃₁,f²/ε is up to 3.7 GPa, with the normal along a, where the film's relative permittivity is 7.9.", "In size, the largest longitudinal d is 7.7 pC/N, along (x, y, z) = (0.58, 0.58, 0.58). The largest voltage coefficient g of a plate with electrodes on its faces, which is d over the free crystal's permittivity, both along its normal, is 77.4 mV m/N, along (x, y, z) = (0.62, 0.56, 0.55). The largest shear coefficient of any cut is 15.2 pC/N in size, with the field along c, and the shear in the plane normal to the field. The crystal isn't polar, so an equal pressure on all sides gives no polarisation."]}, "run_times": {"this_property": ["r²SCAN DFPT Γ-point phonons, permittivity and Born charges with their ground state (20 atoms, 36 k-points, further k-points of its own for the field's response): 51 s on 16 vCPUs (AMD EPYC).", "r²SCAN single point with Berry-phase polarisation, 7 runs (20 atoms, 75 k-points): 37 to 49 s each on 4 vCPUs (Intel Xeon), summing to 4.8 min.", "Together these used 33 vCPU-minutes."]}}